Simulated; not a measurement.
{"formula": "NiO2", "space_group": "P-3m1", "property": "Seebeck coefficient against doping and temperature", "of": {"carriers": "holes"}, "method": {"name": "Boltzmann equation at a constant relaxation time, on HSE06's bands with spin–orbit coupling", "program": "The DFT code and BoltzTraP2 26.3.1", "known_error": "In our only tests with gaps over 1 eV in r²SCAN, on three oxides and TiCoSb, whose gaps reach 2.2 eV, it fell short of all 14 measured coefficients, typically by a third. Our tests had bands that were fitted to HSE06's levels at fewer k-points."}, "notes": ["Each mass is that of one parabolic band with as many holes and the same conductivity or Seebeck coefficient.", "The values without an axis are for grains of all orientations side by side.", "While one sign of carrier conducts, the coefficient depends on how the relaxation time changes with energy, and not on its length. The second set of values has scattering in proportion to the density of states, which in doped crystals missed measurements by more, nearly always falling short, and sometimes had the wrong sign.", "Doping only moves the Fermi level in the static crystal's bands, which is crude at 10²¹ per cm³. Phonon drag and polarons are left out, and whether the crystal can be so doped or so heated isn't calculated.", "The remaining notes are on the crystal's structure and ground state.", "In a compound of low-spin Fe, Co or Ni without moments, the gap in r²SCAN+U+rVV10 can be too wide as well as too narrow."], "caution": "Some of these results are doubtful; see the notes after them.", "structure": {"cell": {"a": 2.77, "c": 4.35}, "sites": [["Ni", "1a", 0, 0, 0], ["O", "2d", "1/3", "2/3", 0.2171]], "relaxed_in": "r²SCAN+U+rVV10 (U = 2.4 eV on Ni)", "starting_structure": "a guess, made by putting other elements into another crystal's structure, and relaxing or resizing it with learned potentials"}, "values": {"net_doping_per_cm3": [1e+18, 1e+19, 1e+20, 1e+21], "seebeck_coefficient_microvolt_per_K": {"300 K": [751, 552, 354, 158], "600 K": [812, 614, 415, 218], "900 K": [849, 650, 452, 254]}, "seebeck_coefficient_with_scattering_by_density_of_states_microvolt_per_K": {"300 K": [748, 549, 351, 155], "600 K": [806, 608, 410, 212], "900 K": [839, 641, 442, 244]}, "seebeck_coefficient_by_axis_microvolt_per_K": {"a": {"300 K": [751, 553, 354, 159], "600 K": [816, 617, 419, 222], "900 K": [857, 658, 460, 263]}, "c": {"300 K": [750, 552, 354, 157], "600 K": [807, 608, 410, 211], "900 K": [836, 638, 440, 241]}}, "conductivity_over_relaxation_time_1e18_per_ohm_m_s": {"300 K": [0.013, 0.13, 1.3, 12], "600 K": [0.012, 0.12, 1.2, 12], "900 K": [0.012, 0.12, 1.2, 12]}, "conductivity_over_relaxation_time_by_axis_1e18_per_ohm_m_s": {"a": {"300 K": [0.011, 0.11, 1.1, 11], "600 K": [0.011, 0.11, 1.1, 11], "900 K": [0.011, 0.11, 1.1, 11]}, "c": {"300 K": [0.016, 0.16, 1.6, 16], "600 K": [0.015, 0.15, 1.5, 15], "900 K": [0.014, 0.14, 1.4, 14]}}, "fermi_level_below_the_valence_band_top_eV": {"300 K": [-0.17, -0.11, -0.05, 0.02], "600 K": [-0.38, -0.27, -0.14, -0.01], "900 K": [-0.61, -0.43, -0.25, -0.06]}, "conductivity_mass_in_electron_masses": {"300 K": [2.2, 2.2, 2.2, 2.3], "600 K": [2.3, 2.3, 2.3, 2.3], "900 K": [2.4, 2.4, 2.4, 2.4]}, "seebeck_mass_in_electron_masses": {"300 K": [7.3, 7.3, 7.3, 6.6], "600 K": [5.9, 5.9, 5.9, 5.6], "900 K": [5.2, 5.2, 5.2, 5.0]}, "highest_power_factor_over_relaxation_time_1e10_W_per_m_K2_s": {"300 K": 31, "600 K": 57, "900 K": 75}, "doping_at_that_power_factor_per_cm3": {"300 K": 9e+20, "600 K": 1e+21, "900 K": 1e+21}, "seebeck_coefficient_at_that_power_factor_microvolt_per_K": {"300 K": 168, "600 K": 218, "900 K": 254}, "gap_of_these_bands_eV": 2.5}, "ground_state": {"method": "r²SCAN+U+rVV10", "program": "dft", "energy_above_hull_meV_per_atom": 156, "magnetic_order": "none"}, "notes_on_the_results": {"notes": ["HSE06's levels were calculated at every k-point. A rough fit to them, from r²SCAN's bands, served only to choose the first of those k-points.", "The bands have a gap of 2.50 eV, against a gap of 1.29 eV in r²SCAN with spin–orbit coupling.", "Within 0.3 eV of their top, the valence bands have maxima at a point near k = (0.08, 0.12, 0.02) (one valley). Here k is in the reciprocal axes of the conventional cell. Valleys with a barrier of under 15 meV between them count as one. Where two bands cross, the interpolation can make the crossing look like a valley.", "The sums count the calculated bands' states within 1.2 eV of the band edges, with BoltzTraP2's limit on the Fermi function's argument (fd._FD_XMAX) set to 60. For the second set, our script finds the mean squared velocity at each energy in bins of 0.005 meV, on up to eight randomly shifted k-meshes.", "BoltzTraP2 interpolated the bands from 802 k-points that symmetry leaves distinct, and misses further points near the edges by about 1 meV. As a check, the sums were repeated with those further points in the interpolation, with other random shifts. That changes the given tables of Seebeck coefficients and conductivities by 1% or less, with a coefficient's size taken as at least 86 μV/K and at most 500.", "The highest power factor is sought among the dopings of 10¹⁷ to 10²¹ per cm³ that give the coefficient the carriers' own sign, and leave the Fermi level within 0.5 eV of the gap. At 600 and 900 K it is still rising at one of those limits.", "The remaining notes are on the crystal's structure and ground state.", "The crystal's relaxation began in space group C2/m with 3 atoms in the primitive cell, and ended within 0.03 Å of the higher symmetry of space group P-3m1."]}, "run_times": {"this_property": ["r²SCAN single point, 2 runs (3 atoms): 4 s (320 k-points) and 7 s (1,280 k-points) on 4 vCPUs (AMD EPYC).", "r²SCAN single point with band energies, 3 runs (3 atoms, 320 k-points): from 3 s (bands at 68 k-points) to 7 s (bands at 518 k-points) on 4 vCPUs (AMD EPYC), summing to 14 s.", "r²SCAN+SOC single point with band energies, 6 runs (3 atoms, 320 k-points): from 10 s (bands at 117 k-points) to 20 s (bands at 349 k-points) on 4 vCPUs (AMD EPYC), summing to 77 s.", "Gaussian-process model of a hybrid's correction to the bands, 4 runs: 2 to 3 s each on 4 vCPUs (AMD EPYC), summing to 11 s.", "HSE06+SOC single point with band energies, 3 runs (3 atoms, 256 k-points, light settings): from 20 s (bands at 28 k-points) to 21 s (bands at 20 k-points) on 16 vCPUs (AMD EPYC), summing to 61 s.", "HSE06+SOC single point with band energies, 5 runs (3 atoms, 256 k-points, light settings): from 21 s (bands at 32 k-points) to 2.7 min (bands at 310 k-points) on 16 vCPUs (Intel Xeon), summing to 7.8 min.", "BoltzTraP2, band interpolation and Boltzmann transport, 2 runs (3 atoms, 5 bands): 48 s (802 irreducible k-points) and 57 s (842 irreducible k-points) on 4 vCPUs (Intel Xeon).", "BoltzTraP2, band interpolation and search for valleys (3 atoms, 5 bands, 802 irreducible k-points): 26 s on 4 vCPUs (Intel Xeon).", "Together these used 2.6 vCPU-hours."]}}